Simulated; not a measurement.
{"formula": "Ca11ZnSb9", "space_group": "Iba2", "property": "relaxed structure and formation energy", "method": {"name": "r²SCAN+rVV10", "program": "dft"}, "notes": ["A learned potential took the relaxation's first steps, and DFT finished it. No distortion of lower symmetry was looked for, except any that an order of spins or orbitals brings, so the crystal may be unstable against one.", "The values with spin–orbit coupling rest on a further run, with no atom moved. All the others leave it out.", "The hull is built from a list of measured and predicted phases of these elements, in the same method. Most of those were relaxed by a learned potential and then loosely by DFT, which in a few left the potential's cell as it was.", "The states at the Fermi level are averaged over about 0.1 eV.", "A label such as Ca1 counts that element's sites, in the structure's order.", "The formation energy is relative to fcc Ca, hcp Zn and rhombohedral Sb.", "Our list of phases has no other structure of this formula, so none was compared."], "structure": {"cell": {"a": 11.77, "b": 12.278, "c": 16.78}, "sites": [["Ca", "4a", 0, 0, 0], ["Ca", "8c", 0.0731, 0.2767, 0.0241], ["Ca", "8c", 0.0905, 0.2709, 0.3451], ["Ca", "8c", 0.1574, 0.1736, 0.6862], ["Ca", "8c", 0.1838, 0.4406, 0.8128], ["Ca", "8c", 0.1844, 0.4454, 0.5562], ["Zn", "4a", 0, 0, 0.2885], ["Sb", "4b", 0, 0.5, 0.4334], ["Sb", "8c", 0.0386, 0.3877, 0.1872], ["Sb", "8c", 0.1287, 0.1179, 0.1817], ["Sb", "8c", 0.1465, 0.1368, 0.8715], ["Sb", "8c", 0.1765, 0.177, 0.5046]], "relaxed_in": "r²SCAN+rVV10", "before_relaxation": {"source": "a guess, made by putting other elements into another crystal's structure, and relaxing or resizing it with learned potentials", "space_group": "Iba2", "cell": {"a": 11.811, "b": 12.477, "c": 16.737}, "sites": [["Ca", "4a", 0, 0, 0], ["Ca", "8c", 0.0747, 0.2761, 0.0221], ["Ca", "8c", 0.0907, 0.2714, 0.3405], ["Ca", "8c", 0.1539, 0.1698, 0.683], ["Ca", "8c", 0.1853, 0.444, 0.8092], ["Ca", "8c", 0.1855, 0.4454, 0.5519], ["Zn", "4a", 0, 0, 0.2868], ["Sb", "4b", 0, 0.5, 0.4301], ["Sb", "8c", 0.037, 0.391, 0.184], ["Sb", "8c", 0.1305, 0.1151, 0.1787], ["Sb", "8c", 0.1439, 0.1359, 0.8684], ["Sb", "8c", 0.1746, 0.1783, 0.5012]]}}, "values": {"formation_energy_eV_per_atom": -1.152, "energy_above_hull_meV_per_atom": 0, "cohesive_energy_eV_per_atom": 3.59, "band_gap_eV": 0.0, "states_at_fermi_level_per_eV_per_atom": 0.21, "unenhanced_sommerfeld_coefficient_mJ_per_K2_per_mol_of_atoms": 0.48, "density_g_per_cm3": 4.39, "volume_Å3_per_atom": 28.87, "magnetic_order": "none", "formation_energy_with_spin_orbit_eV_per_atom": -1.154, "band_gap_with_spin_orbit_eV": 0.0, "states_at_fermi_level_with_spin_orbit_per_eV_per_atom": 0.21, "dimensions_of_bonding": 3, "is_polar": true, "nearest_neighbours_Å": {"Zn–Sb": 2.76, "Sb–Sb": 2.9, "Ca–Sb": 3.01}, "neighbours": {"Ca1": "6 Sb (2 at 3.01, 2 at 3.23 and 2 at 3.70 Å), 4 Ca (2 at 3.53 and 2 at 3.89 Å) and 1 Zn at 3.55 Å", "Ca2": "6 Sb at 3.02 to 3.35 Å and 4 Ca at 3.53 to 3.71 Å", "Ca3": "6 Sb at 3.07 to 3.35 Å, 4 Ca at 3.57 to 3.88 Å and 1 Zn at 3.62 Å", "Ca4": "7 Sb at 3.06 to 3.66 Å, 1 Zn at 3.30 Å and 7 Ca at 3.92 to 4.13 Å", "Ca5": "7 Sb (5 at 3.05 to 3.44 and 2 at 3.88 to 3.89 Å), 5 Ca at 3.75 to 4.02 Å and 1 Zn at 3.81 Å", "Ca6": "7 Sb at 3.07 to 3.82 Å and 6 Ca at 3.69 to 4.01 Å", "Zn": "4 Sb (2 at 2.76 and 2 at 2.78 Å) and 5 Ca (2 at 3.30, 1 at 3.55 and 2 at 3.62 Å)", "Sb1": "8 Ca at 3.05 to 3.35 Å", "Sb2": "2 Sb at 2.90 and 3.48 Å and 8 Ca at 3.07 to 3.66 Å", "Sb3": "1 Zn at 2.76 Å, 8 Ca at 3.14 to 3.70 Å and 1 Sb at 3.48 Å", "Sb4": "1 Zn at 2.78 Å, 8 Ca (6 at 3.14 to 3.33 and 2 at 3.82 to 3.88 Å) and 1 Sb at 3.82 Å", "Sb5": "8 Ca (7 at 3.01 to 3.41 and 1 at 3.89 Å) and 1 Sb at 3.82 Å"}, "lowest_mixture_of_other_formulas": [{"formula": "Ca4Sb3", "space_group": "Pbam", "share_of_atoms": 0.417, "formation_energy_eV_per_atom": -1.21, "structure_is_by_analogy": true}, {"formula": "Ca5Sb4", "space_group": "Cmce", "share_of_atoms": 0.321, "formation_energy_eV_per_atom": -1.19, "structure_is_by_analogy": true}, {"formula": "Ca9Zn4Sb9", "space_group": "Pbam", "share_of_atoms": 0.262, "formation_energy_eV_per_atom": -0.973, "structure_is_from": "the Materials Project"}], "energy_above_that_mixture_meV_per_atom": -11}, "notes_on_the_results": {"notes": ["The relaxed crystal is itself among the listed phases, one built by analogy with a form of Ca₁₁AlSb₉.", "No lower state came from starting with parallel or opposed spins.", "Its Fermi level lies about 0.3 eV below a gap of about 1.2 eV, with 2 holes between them for every 42 atoms."], "on_the_method": {"known_error": "On compounds with a large volume per atom in our tests, it missed measured formation enthalpies by 0.06 eV per atom and volumes by 1.7% on average. Its competing phases and elements may have used any of our builds. Put on one zero, their energies agreed within 0.13 meV per atom in nine of ten, but about one magnetic run in fifty ended in another state."}}, "run_times": {"relaxation_and_ground_state": ["The learned potential PET-MAD, first guess at the structure, which DFT may not use (42 atoms): 13 s on 4 vCPUs (AMD EPYC).", "r²SCAN+rVV10 single point, 11 runs: from 20 s (42 atoms, 3×3×3 k-mesh, light settings) to 82 s (84 atoms, 16 k-points, spin-polarised, light settings) on 16 vCPUs, summing to 9.1 min.", "r²SCAN+rVV10 relaxation (42 atoms, 45 k-points, 5 steps): 61 s on 16 vCPUs (AMD EPYC).", "r²SCAN+rVV10 single point with band energies (42 atoms, 48 k-points, bands at 54 k-points): 1.9 min on 16 vCPUs (AMD EPYC).", "r²SCAN+rVV10 single point with density of states (42 atoms, 16 k-points, 128-point k-mesh for the density of states): 74 s on 16 vCPUs (AMD EPYC).", "r²SCAN+rVV10+SOC single point with density of states (42 atoms, 16 k-points, 128-point k-mesh for the density of states): 4.0 min on 16 vCPUs (AMD EPYC).", "Together these used 4.6 vCPU-hours."]}}